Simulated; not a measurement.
{"formula": "Na3NpI7", "space_group": "Cm", "property": "one free layer's structure and bands, and the energy to peel it off the crystal", "method": {"name": "r²SCAN+rVV10, with HSE06 for the gap that is marked so", "program": "dft", "known_error": "Layers with moments or a Hubbard U are all but untested against measurement, and in our tests of r²SCAN+rVV10 on others its exfoliation energies lay within the wide scatter of measurements for three crystals and 35% under the one measurement for a fourth, the gaps of 11 monolayers were on average a fifth narrower than tunnelling spectra give on a substrate (which itself narrows them), and the ionisation energies of three dichalcogenides were within 0.15 eV of the usual values on a substrate, so that with the narrow gaps their affinities came out 0.4 to 0.6 eV too large, while wide-gap BN's ionisation energy was 1.5 eV too small. Those tests were all without HSE06."}, "notes": ["A layer's two faces differ, and the crystal's layers all point one way, so the free layer's energy includes that of the field across it, which the crystal lacks.", "X lies along the layer's a, and Y along its b.", "The f electrons may fill other orbitals in each run in HSE06 or with spin–orbit coupling, which isn't checked, so those gaps are less sure.", "The layer is polar, so its ionisation energies and affinities are for its lower face and then its upper one, by the heights in its structure.", "The layer's other figures leave out spin–orbit coupling.", "The free layer keeps the order of spins that it has within the crystal, though the crystal as a whole is antiferromagnetic, and no other was tried.", "The shortest contact between the crystal's layers is I–I.", "The layer was relaxed with about 14 Å of vacuum between its images, keeping its symmetry, and wasn't tested for distortions or unstable vibrations. Its cell is converged to about 0.3% by its stress, with any steps made between relaxations in fixed cells.", "The space group and the ground state are the bulk crystal's, as are the sizes of the errors in the later notes, though their warnings about the method hold for the layer too.", "The remaining notes are on the crystal's structure and ground state.", "A partly filled 5f shell has several states in r²SCAN, and a calculation can end in one that is up to 0.1 eV per atom above the lowest, with another gap and another ranking of the magnetic orders.", "The ground state's moments on neptunium are the spins alone, without the orbital moments that spin–orbit coupling brings. The real moments on neptunium, and their order, may be quite different, or they may vanish.", "r²SCAN puts the filled 5f levels of neptunium too high and the empty ones too low, so the real gap may be much wider than r²SCAN's, as it was by 1.5 to 2 eV in our tests of three dioxides.", "r²SCAN+rVV10 can choose the wrong magnetic order, or give one to a crystal that really has none."], "caution": "Some of these results are doubtful; see the notes after them.", "structure": {"free_layer": {"layer_group_in_its_standard_setting": "pm11", "cell": {"a": 7.894, "b": 9.002, "gamma": 90.0}, "columns": ["element", "x", "y", "height_Å", "moment_within_its_sphere_μB"], "atoms": [["Na", 0.03, 0.5, -0.336, 0.0], ["Na", 0.4683, 0.2323, -0.069, 0.0], ["Na", 0.4683, 0.7677, -0.069, 0.0], ["Np", 0.9741, 0.0, 0.045, -3.16], ["I", 0.2739, 0.0, -1.794, 0.04], ["I", 0.8185, 0.237, -1.664, 0.04], ["I", 0.8185, 0.763, -1.664, 0.04], ["I", 0.3693, 0.5, -1.617, 0.01], ["I", 0.1315, 0.2368, 1.778, 0.04], ["I", 0.1315, 0.7632, 1.778, 0.04], ["I", 0.659, 0.0, 1.794, 0.04]], "relaxed_in": "r²SCAN+rVV10"}, "bulk_crystal": {"cell": {"a": 14.642, "b": 9.028, "c": 7.892, "beta": 112.97}, "sites": [["Na", "2a", 0, 0, 0], ["Na", "4b", 0.0248, 0.27, 0.4623], ["Np", "2a", 0.5269, 0, 0.9682], ["I", "2a", 0.3909, 0, 0.1723], ["I", "2a", 0.6591, 0, 0.7522], ["I", "2a", 0.9139, 0, 0.2847], ["I", "4b", 0.1538, 0.2629, 0.2141], ["I", "4b", 0.3991, 0.2356, 0.7183]], "relaxed_in": "r²SCAN+rVV10", "starting_structure": "a calculated one from the Alexandria database"}}, "values": {"exfoliation_energy_meV_per_Å2": 7.9, "exfoliation_energy_meV_per_atom": 51, "layer_band_gap_eV": 1.17, "layer_gap_is_direct": null, "layer_least_direct_gap_within_one_spin_eV": 1.2, "layer_least_direct_gap_at": "Y", "layer_band_gap_hse06_eV": 1.96, "layer_band_gap_with_spin_orbit_eV": 1.04, "layer_ionisation_energy_eV": [6.85, 6.37], "layer_electron_affinity_eV": [5.68, 5.21], "layer_step_in_vacuum_level_eV": 0.47, "layer_magnetic_order": "ferromagnetic", "layer_net_moment_μB_per_formula_unit": 3.0, "layer_thickness_between_outermost_nuclei_Å": 3.59, "layer_strain_when_freed_percent": {"least": -0.3, "greatest": 0.0}, "layer_spacing_in_the_crystal_Å": 6.74, "shortest_contact_between_layers_Å": 4.2}, "ground_state": {"method": "r²SCAN+rVV10", "program": "dft", "energy_above_hull_meV_per_atom": null, "magnetic_order": "antiferromagnetic"}, "notes_on_the_results": {"notes": ["The layer's gap comes out indirect, with its valence top at Γ and its conduction bottom at Y, but by under 0.1 eV, too little for the method to settle.", "In HSE06, by the DFT code, at the same positions and without spin–orbit coupling or a dipole correction, the layer's gap is 1.96 eV. That is from a start with the d or f orbitals filled another way, which ends 12 meV per atom below the usual start, with no atom moved. The crystal's gap in HSE06 is 1.76 eV.", "In the DFT code's r²SCAN+rVV10, with no dipole correction, the layer's gap is 1.04 eV with spin–orbit coupling and 1.18 eV without. The run with the coupling was started with the spins along the layer's normal.", "The free layer was relaxed, and its bands calculated, starting from the f orbitals that Np fills in the crystal. No f orbital's occupation in the relaxed layer differs from the crystal's by more than 0.02 electrons, once any turn of the ion's bonds is allowed for. Such a filling can distort the layer slightly from the symmetry that is given. Some of the runs have a Hubbard U of 10⁻⁶ eV, which only makes the DFT code report those occupations."]}, "run_times": {"this_property": ["r²SCAN+rVV10 single point, 11 runs (spin-polarised): from 2.3 min (11 atoms, 9 k-points, cell with vacuum) to 4.8 min (22 atoms, 18 k-points) on 16 vCPUs (Intel Xeon), summing to 41 min.", "r²SCAN+rVV10 relaxation in a fixed cell, 4 runs (11 atoms, 9 k-points, spin-polarised, cell with vacuum): from 4.0 min (8 steps) to 9.1 min (4 steps) on 16 vCPUs (Intel Xeon), summing to 25 min.", "r²SCAN+rVV10 single point with band energies, 5 runs (11 atoms, 9 k-points, spin-polarised, cell with vacuum): from 1.7 min to 7.2 min (both of those: bands at 42 k-points) on 16 vCPUs (Intel Xeon), summing to 17 min.", "HSE06 single point with band energies, 4 runs (spin-polarised): from 17 min (22 atoms, 8 k-points, bands at 4 k-points) to 44 min (11 atoms, 4 k-points, bands at 7 k-points, cell with vacuum) on 32 vCPUs (Intel Xeon), summing to 1.8 h.", "PBEsol+U single point, 3 runs (4 k-points, spin-polarised): from 13 s (11 atoms, cell with vacuum) to 3.4 min (22 atoms) on 16 vCPUs (Intel Xeon), summing to 4.2 min.", "PBEsol+U single point, 2 runs (22 atoms, 4 k-points, spin-polarised): 1.8 to 1.9 min each on 4 vCPUs (Intel Xeon).", "PBEsol+U search for the lowest filling of the orbitals (11 atoms, 4 k-points, spin-polarised, cell with vacuum, light settings): 13 min on 16 vCPUs (Intel Xeon).", "PBEsol+U search for the lowest filling of the orbitals (22 atoms, 4 k-points, spin-polarised, light settings): 16 min on 4 vCPUs (Intel Xeon).", "r²SCAN+rVV10+SOC single point with band energies, 2 runs (11 atoms, 9 k-points, cell with vacuum): 4.5 min (bands at 12 k-points) and 19 min (with a search for the band edges over many further k-points) on 16 vCPUs (Intel Xeon).", "Together these used 91 vCPU-hours."]}}